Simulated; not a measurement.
{"formula": "LiTlHfCl6", "space_group": "P-31c", "property": "spin–orbit splittings at the band edges", "method": {"name": "r²SCAN with spin–orbit coupling", "program": "dft", "known_error": "In our tests on 11 semiconductors with no atom heavier than tellurium, r²SCAN's split-off energies were typically 5% under the measured ones (in Carrier and Wei, arXiv:cond-mat/0403409), while its gaps are usually too narrow, and its spin splittings have had only one test against measurement (Sakano et al., arXiv:1205.3005)."}, "notes": ["The bands, and so the gap, were made self-consistent with spin–orbit coupling, with no atom moved.", "The crystal has an inversion, which with time reversal keeps every level twofold, so no band's spins are split.", "The remaining notes are on the crystal's structure and ground state.", "The gap of a halide in r²SCAN+rVV10 is typically 25 to 35% too narrow, by our tests.", "With spin–orbit coupling a gap in r²SCAN+rVV10 is usually too narrow, so it needn't be nearer the real one than the gap without."], "caution": "Some of these results are doubtful; see the notes after them.", "values": {"r²SCAN_gap_without_the_coupling_eV": 3.65, "r²SCAN_gap_with_the_coupling_eV": 3.53, "valence_top_at": "Γ", "conduction_bottom_at": "M", "valence_spin_splitting_meV": 0, "valence_spin_splitting_coefficient_α_eV_Å": 0, "conduction_spin_splitting_meV": 0, "conduction_spin_splitting_coefficient_α_eV_Å": 0}, "structure": {"cell": {"a": 6.511, "c": 13.656}, "sites": [["Li", "2c", "1/3", "2/3", 0.25], ["Tl", "2b", 0, 0, 0], ["Hf", "2d", "2/3", "1/3", 0.25], ["Cl", "12i", 0.0101, 0.3784, 0.6458]], "relaxed_in": "r²SCAN+rVV10", "starting_structure": "a calculated one from the Alexandria database"}, "ground_state": {"method": "r²SCAN+rVV10", "program": "dft", "energy_above_hull_meV_per_atom": 35, "magnetic_order": "none"}, "notes_on_the_results": {"notes": ["Without the coupling, the conduction edge at M has three levels within 314 meV. With it, the second pair of levels there lies 236 meV higher than the first, and the third 402 meV higher. The closest fit to one threefold level has a split-off energy of 217 meV. That doesn't count as a value, since levels so far apart may be unrelated, and fit by chance.", "Without the coupling, the valence edge isn't a threefold level that lies clear of the other bands, so it gets no split-off energy."]}, "run_times": {"this_property": ["r²SCAN single point, 2 runs (18 atoms): 11 s (32 k-points) and 18 s (108 k-points) on 4 vCPUs (Intel Xeon).", "r²SCAN single point with band energies, 2 runs (18 atoms, 32 k-points): 12 s (bands at 23 k-points) and 16 s (bands at 38 k-points) on 16 vCPUs (Intel Xeon).", "r²SCAN+SOC single point with band energies (18 atoms, 32 k-points, with a search for the band edges over many further k-points): 19 s on 16 vCPUs (Intel Xeon).", "Together these used 14 vCPU-minutes."]}}